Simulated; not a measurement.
{"formula": "MnCrV4O12", "space_group": "P1", "property": "effective masses", "method": {"name": "r²SCAN+U without spin–orbit coupling or phonons, as the bare bands' conductivity masses, averaged over each edge's carriers at 300 K", "program": "The DFT code and BoltzTraP2 26.3.1"}, "notes": ["A carrier's mass is the harmonic mean over directions.", "The distance to the next band is the least at one k-point, among the states within 0.1 eV of the edge.", "The moments are held in their order, which a real crystal may have lost at 300 K. Another order, even of nearly the same energy, can halve or double a heavy mass.", "Values are capped at 50 mₑ. A heavier mass is only rough, and the interpolation's noise can make it far too light.", "These masses can depend strongly on the U, and with the same U two codes differed by a quarter in one of our tests. Real carriers in such a crystal may hop as small polarons, which are left out.", "The remaining notes are on the crystal's structure and ground state.", "In our tests on oxides, the gap in r²SCAN with a U missed measured ones by 0.5 eV on average, and was about as often too wide as too narrow.", "r²SCAN+U can choose the wrong magnetic order, or give one to a crystal that really has none.", "With a U, an order of the d orbitals can distort a crystal far more than it really does."], "caution": "Some of these results are doubtful; see the notes after them.", "values": {"electron_mass_mₑ": 13, "electron_masses_by_direction_mₑ": {"at 4° from a": 5.3, "at 4° from the normal to the ab plane": 34, "normal to the ac plane": "over 50"}, "electron_density_of_states_mass_mₑ": 11, "effective_density_of_conduction_states_at_300_K_per_cm3": 9.1e+20, "distance_to_the_next_conduction_band_of_its_spin_eV": 0.12, "hole_mass_mₑ": 3.1, "hole_masses_by_direction_mₑ": {"at 12° from c": 1.4, "at 18° from the normal to the bc plane": 4.0, "normal to the ac plane": "over 50"}, "hole_density_of_states_mass_mₑ": 3.5, "effective_density_of_valence_states_at_300_K_per_cm3": 1.6e+20, "distance_to_the_next_valence_band_of_its_spin_eV": 1.04}, "structure": {"cell": {"a": 5.746, "b": 6.678, "c": 6.763, "alpha": 83.78, "beta": 75.41, "gamma": 74.63}, "sites": [["Mn", "1a", 0, 0, 0], ["Cr", "1a", 0.496, 0.8293, 0.1708], ["V", "1a", 0.4803, 0.3041, 0.2961], ["V", "1a", 0.4895, 0.7136, 0.6928], ["V", "1a", 0.9824, 0.5261, 0.8861], ["V", "1a", 0.9934, 0.1184, 0.4721], ["O", "1a", 0.1262, 0.9465, 0.2836], ["O", "1a", 0.1848, 0.2931, 0.4412], ["O", "1a", 0.2741, 0.5454, 0.7493], ["O", "1a", 0.3955, 0.8718, 0.9062], ["O", "1a", 0.4633, 0.5416, 0.1888], ["O", "1a", 0.537, 0.823, 0.4516], ["O", "1a", 0.5754, 0.1137, 0.1258], ["O", "1a", 0.6876, 0.2509, 0.4582], ["O", "1a", 0.7888, 0.5445, 0.7243], ["O", "1a", 0.854, 0.7321, 0.05], ["O", "1a", 0.9905, 0.9956, 0.6956], ["O", "1a", 0.9994, 0.3006, 0.0223]], "relaxed_in": "r²SCAN+U (U = 1.7 eV on Mn, 1 eV on Cr and 1 eV on V)", "starting_structure": "a calculated one from the Alexandria database"}, "ground_state": {"method": "r²SCAN+U", "program": "dft", "energy_above_hull_meV_per_atom": 46, "magnetic_order": "antiferromagnetic"}, "notes_on_the_results": {"notes": ["Electrons: 5.33 mₑ at 4° from a, 33.6 at 4° from the normal to the ab plane and 100 normal to the ac plane, with a harmonic mean of 13.2. Their density-of-states mass, with all bands and valleys, is 10.9 mₑ. At the edge's own wavevector, the next band of its spin lies 0.16 eV higher. Among the states within 0.1 eV of the edge, that vertical distance falls to about 0.12 eV.", "Holes: 1.41 mₑ at 12° from c, 3.99 at 18° from the normal to the bc plane and 1800 normal to the ac plane, with a harmonic mean of 3.12. Their density-of-states mass, with all bands and valleys, is 3.51 mₑ. At the edge's own wavevector, the next band of its spin lies 1.14 eV lower. Among the states within 0.1 eV of the edge, that vertical distance falls to about 1.04 eV.", "The gap of these bands, 0.26 eV, is well under HSE06's, 1.46, but HSE06 can overstate the gaps of such compounds, so either may be the nearer.", "The real crystal may be a metal, without these band edges.", "The magnetic cell is twice as large as the crystal's primitive cell. That folds the bands, so the next band can be the same one, brought from another wavevector.", "The remaining notes are on the crystal's structure and ground state.", "The crystal's relaxation began in space group C2 with 18 atoms in the primitive cell, and didn't keep that symmetry.", "Against the structure on which the magnetic orders were first compared, the lowest one's relaxation strains the crystal by up to 1.3% and shifts atoms by up to 0.09 Å."], "on_the_method": {"known_error": "We have no test on magnets or on bands as narrow as its electrons' and holes', whose masses depend strongly on the functional and the U, and whose real carriers often hop as small polarons."}}, "run_times": {"this_property": ["r²SCAN+U single point with band energies, 6 runs (36 atoms, 192 k-points, spin-polarised): from 2.3 min (bands at 1 k-point) to 8.1 min (bands at 320 k-points) on 16 vCPUs (AMD EPYC), summing to 30 min.", "BoltzTraP2, band interpolation and Boltzmann transport (36 atoms, 10 bands, 377 irreducible k-points): 6 s on 4 vCPUs (Intel Xeon).", "Together these used 8.0 vCPU-hours."]}}